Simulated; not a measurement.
{"formula": "Tl2MoF5", "space_group": "C2/c", "property": "refractive index and optical absorption", "method": {"name": "r²SCAN+U by independent particles, moved to HSE06's gap, without excitons, local fields, phonons or spin–orbit coupling", "program": "dft", "known_error": "We have no test on magnets, and in our tests on 54 other crystals with direct gaps over 1.2 eV, it missed the refractive index measured below the gap by 3% on average."}, "notes": ["In a magnet one shift for all transitions is crude, and those within an ion's own shell, which colour many such crystals, are missing. With Tl, spin–orbit coupling could lower the edge by anything from almost nothing to about 1.2 eV, and no value from this spectrum is corrected for that. If p, d or f levels of Tl form a band edge, spin–orbit coupling mixes them, which can brighten a weak or forbidden transition, though not one that parity forbids, and can shrink the spread between polarisations.", "Spin–orbit coupling, which is left out, may change the gap and this spectrum.", "The onsets share the error of HSE06's gap. In our one test on a magnet of a 4d or 5d metal HSE06's gap was about 2 eV wider than the measured one, and in 44 magnetic insulators of 3d metals it missed by 0.7 eV on average.", "Coordinates of k are in the reciprocal axes of the conventional cell.", "The remaining notes are on the crystal's structure and ground state.", "The gap in r²SCAN+U may be too narrow, but a U on Mo or W can also open a gap in a crystal that is really a metal.", "r²SCAN+U can choose the wrong magnetic order, or give one to a crystal that really has none."], "structure": {"cell": {"a": 13.718, "b": 6.292, "c": 7.952, "beta": 122.54}, "sites": [["Tl", "8f", 0.1633, 0.4958, 0.4853], ["Mo", "4a", 0, 0, 0], ["F", "4e", 0, 0.8892, 0.25], ["F", "8f", 0.0501, 0.2975, 0.1229], ["F", "8f", 0.1669, 0.1078, 0.6249]], "relaxed_in": "r²SCAN+U (U = 2.7 eV on Mo)", "starting_structure": "a calculated one from the Alexandria database"}, "values": {"refractive_index_at_long_wavelengths": 1.85, "electronic_permittivity": 3.41, "refractive_index_at_589_nm": 1.9, "refractive_index_at_589_nm_by_polarisation": {"nearly perpendicular to the ab plane": 1.88, "at 8° from a": 1.9, "along b": 1.93}, "birefringence_at_long_wavelengths": 0.044, "birefringence_at_589_nm": 0.053, "abbe_number": 21, "onset_of_direct_absorption_at_1_per_μm_eV": 3.46, "onset_above_band_gap_eV": 0.5, "onset_of_direct_absorption_at_10_per_μm_eV": 4.99, "direct_absorption_at_589_nm_per_μm": 0, "efficiency_of_an_ideal_solar_cell_0.5_μm_thick_by_direct_absorption_percent": 1.8}, "ground_state": {"method": "r²SCAN+U", "program": "dft", "energy_above_hull_meV_per_atom": 0, "magnetic_order": "antiferromagnetic"}, "notes_on_the_results": {"notes": ["Every transition is moved down by 0.04 eV, which makes the least direct gap 3.02 eV, as in HSE06. The band gap in HSE06 is 2.96 eV, and without phonons nothing is absorbed between the two.", "The transition across r²SCAN+U's least direct gap, at a point near k = (0, 0.62, 0.02), is weak: its Kane energy 2|p|²/m is 0.02 eV, as a mean over polarisations. The first transition at that point whose mean Kane energy is 1 eV or more lies 1.93 eV higher.", "Direct absorption that is under 1 per μm, but can still matter in a thick piece, begins at the least direct gap of 3.02 eV.", "Some polarisation reaches 1 per μm at 3.35 eV, and at 3.63 eV all of them do, a spread of 0.28 eV. The first polarisation lies along b and the last at 46° from a, 90° apart.", "Up to 10 eV, the mean ε₂, smoothed by 0.1 eV, has peaks of 4.4 at 5.7 eV and 3.8 at 8.6 eV.", "Sunlight (AM1.5G) offers 2.1 mA/cm² above the band gap of 2.96 eV, of which a film 500 nm thick on a mirror, with no reflection at its front, absorbs 0.7 by direct transitions. With only the radiative loss of a perfect absorber with that gap, a film's efficiency would be 1.8%."]}, "run_times": {"this_property": ["HSE06 single point with band energies (16 atoms, 30 k-points, bands at 8 k-points, spin-polarised): 35 s on 16 vCPUs (Intel Xeon 6975P-C).", "PBEsol+U single point (16 atoms, 12 k-points, spin-polarised): 28 s on 4 vCPUs (AMD EPYC 7571).", "HSE06 single point (16 atoms, 30 k-points, spin-polarised): 21 s on 16 vCPUs (AMD EPYC).", "r²SCAN+U single point with independent-particle optics (16 atoms, 144 k-points, 72-point k-mesh for the optics, 143 bands, k·p interpolation between the k-points, spin-polarised): 5.4 min on 4 vCPUs (Intel Xeon Platinum 8488C).", "r²SCAN+U single point with independent-particle optics (16 atoms, 144 k-points, 1 k-point for the optics, 39 empty bands, spin-polarised): 80 s on 16 vCPUs (Intel Xeon).", "Together these used 60 vCPU-minutes."]}}